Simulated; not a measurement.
{"series": "Loss of H from BiHZ2 as a radical, in the gas", "what_changes": "the ligand Z, which stays", "about": "These values are gathered from the members' own records, and the series may have further members that aren't given here. A pair of members is compared in the methods that have both. The methods disagree on it if two put it in opposite orders, each by more than any stated margin, and it's otherwise too close to tell if one is within that margin. Signs are counted likewise. A percentage is null where the mean size is within the margin. Agreement between methods doesn't show that they're right.", "quantities": [{"quantity": "the reaction's enthalpy at 298 K, in kJ/mol", "methods_and_checks": ["Single points, in Gaussian bases, on PBE0-D3(BJ) structures, with shared vibrational and spin–orbit terms. CCSD(T) is in a triple-zeta basis, with MP2's correction to quadruple zeta. A member may never have been made. The check that follows covers only the members that are marked as within it. On 36 measured main-group bond enthalpies (nearly all to H, halogens or alkyls, and none of them to Ga or In), ωB97M-V is off by a mean of 10 kJ/mol (3.1%), and passes the marks that were set beforehand."], "members": [{"member": "BiH3 (Z = H)", "ωB97M-V": 243.2, "PBE0-D3(BJ)": 238.8, "r²SCAN-D4": 240.0, "ωB97M(2)": 245.0, "CCSD(T)": 246.1}, {"member": "BiHMe2 (Z = Me)", "ωB97M-V": 245.5, "PBE0-D3(BJ)": 240.3, "r²SCAN-D4": 241.9, "ωB97M(2)": 247.6, "CCSD(T)": 248.7}, {"member": "BiHCl2 (Z = Cl)", "ωB97M-V": 220.0, "PBE0-D3(BJ)": 215.4, "r²SCAN-D4": 217.6, "ωB97M(2)": 222.1, "CCSD(T)": 224.7}], "agreement": {"margin": 4.0, "all methods": {"on_each_member's_sign": {"agree": 3, "disagree": 0}, "on_each_pair's_order": {"agree": 2, "disagree": 0, "too_close_to_tell": 1}}, "PBE0-D3(BJ) against ωB97M-V": {"on_each_member's_sign": {"agree": 3, "disagree": 0}, "on_each_pair's_order": {"agree": 2, "disagree": 0, "too_close_to_tell": 1}, "mean_difference": -4.73, "mean_absolute_difference_as_percent_of_the_mean_size": 2.0, "mean_absolute_difference_in_changes_between_members_as_percent_of_their_mean_size": 3.1}, "r²SCAN-D4 against ωB97M-V": {"on_each_member's_sign": {"agree": 3, "disagree": 0}, "on_each_pair's_order": {"agree": 2, "disagree": 0, "too_close_to_tell": 1}, "mean_difference": -3.07, "mean_absolute_difference_as_percent_of_the_mean_size": 1.3, "mean_absolute_difference_in_changes_between_members_as_percent_of_their_mean_size": 4.7}, "ωB97M(2) against ωB97M-V": {"on_each_member's_sign": {"agree": 3, "disagree": 0}, "on_each_pair's_order": {"agree": 2, "disagree": 0, "too_close_to_tell": 1}, "mean_difference": 2.0, "mean_absolute_difference_as_percent_of_the_mean_size": 0.8, "mean_absolute_difference_in_changes_between_members_as_percent_of_their_mean_size": 1.2}, "CCSD(T) against ωB97M-V": {"on_each_member's_sign": {"agree": 3, "disagree": 0}, "on_each_pair's_order": {"agree": 2, "disagree": 0, "too_close_to_tell": 1}, "mean_difference": 3.6, "mean_absolute_difference_as_percent_of_the_mean_size": 1.5, "mean_absolute_difference_in_changes_between_members_as_percent_of_their_mean_size": 7.1}}}, {"quantity": "the length of the bond that breaks, in Å", "methods_and_checks": ["Relaxed in PBE0-D3(BJ), in the DFT code. On 33 measured gas-phase bond lengths, PBE0-D3(BJ) is off by a mean of 0.009 Å (0.5%), and passes the marks that were set beforehand."], "members": [{"member": "BiH3 (Z = H)", "PBE0-D3(BJ)": 1.785}, {"member": "BiHMe2 (Z = Me)", "PBE0-D3(BJ)": 1.794}, {"member": "BiHCl2 (Z = Cl)", "PBE0-D3(BJ)": 1.797}]}]}